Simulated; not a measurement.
{"formula": "ScMgCoPt", "space_group": "F-43m", "property": "plasma frequency and Fermi velocity", "method": {"name": "r²SCAN", "program": "The DFT code and BoltzTraP2 26.3.1", "known_error": "In our tests on 28 metals, its plasma frequencies missed the measured ones by 13% in the median and were mostly too high, most of all in the magnets Fe and FeSn, at 1.7 and 2.6 times the measured."}, "notes": ["BoltzTraP2 interpolated the bands from 1352 irreducible k-points. The sums over the Fermi surface are at 300 K, without spin–orbit coupling, averaged over magnetic domains. The plasma frequency is Drude's, unscreened. All electrons are taken to have one mean free path λ, which isn't calculated. Correlations that make electrons heavier are left out.", "These are the figures of the magnetic order that is given, and can change much with that order.", "The remaining notes are on the crystal's structure and ground state.", "r²SCAN puts the magnetic metals Cr, Fe and Co too low in energy beside many of their compounds, so one that has been made can seem unstable, most of all where that element is among its competing phases.", "r²SCAN can give a metal moments that are too large, or that the real one lacks, and can choose the wrong order."], "caution": "The crystal's structure or ground state is in some doubt; see the notes after the results.", "structure": {"cell": {"a": 6.331}, "sites": [["Sc", "4a", 0, 0, 0], ["Mg", "4b", 0.5, 0.5, 0.5], ["Co", "4c", 0.25, 0.25, 0.25], ["Pt", "4d", 0.75, 0.75, 0.75]], "relaxed_in": "r²SCAN", "starting_structure": "a calculated one from the Alexandria database"}, "values": {"plasma_frequency_eV": 2.72, "rms_fermi_velocity_1e5_m_per_s": 3.66, "resistivity_times_mean_free_path_1e-16_ohm_m2": 26.0}, "ground_state": {"method": "r²SCAN", "program": "dft", "energy_above_hull_meV_per_atom": 73, "magnetic_order": "antiferromagnetic"}, "notes_on_the_results": {"notes": ["On their own k-mesh, these sums have 0.34 states per eV and atom at the Fermi level.", "The remaining notes are on the crystal's structure and ground state.", "In its magnetic order, a distortion strains the crystal by up to 1.3%, which is averaged out in the structure that is given."]}, "run_times": {"this_property": ["r²SCAN single point with band energies, 13 runs (16 atoms, 864 k-points, spin-polarised): from 64 s (bands at 38 k-points) to 3.8 min (bands at 320 k-points) on 16 vCPUs, summing to 31 min.", "BoltzTraP2, band interpolation and Boltzmann transport, 5 runs (16 atoms, 20 bands): from 6 s (89 irreducible k-points) to 18 s (1,352 irreducible k-points) on 4 vCPUs (AMD EPYC), summing to 47 s.", "Together these used 8.4 vCPU-hours."]}}